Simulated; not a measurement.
{"formula": "Ca3Al2O6", "space_group": "I4/mmm", "property": "lattice thermal conductivity", "of": {"temperature_K": 600}, "method": {"name": "the phonons' Boltzmann equation with three-phonon, four-phonon and isotope scattering, and wave-like tunnelling between branches, on forces from r²SCAN", "program": "The DFT code, phono3py 4.13 and FourPhonon 1.3, with our own scripts for the force constants", "known_error": "In our test of r²SCAN near 300 K on 7 crystals with such strongly damped phonons, it was typically a factor of 1.4 from the measured value, and mostly too low."}, "notes": ["The crystal is taken as perfectly ordered, and any mixing of its elements on one kind of site, as in a solid solution, would usually lower the conductivity, and greatly if their masses differ widely.", "The conductivity is a mean over directions, for the perfect lattice as it is at 0 K, whether or not that survives to this temperature.", "The force constants were fitted to the forces in 80 randomly displaced supercells, with Born charges found by perturbation theory with r²SCAN.", "The strongest bonds set the cubic forces' share, which says little of a loosely held atom.", "The carriers' medians are weighted by the heat that each mode carries, and that of the free path needn't be the product of the other two. These medians follow whichever modes still carry the heat, so more scattering can raise them.", "Branches are counted from the lowest at each wavevector.", "The phonons' mesh has 726 wavevectors, and a listed mode's share of the heat is that of all its equivalent wavevectors together. The modes nearest Γ also stand for the longer waves that the mesh misses, so their shares, and those of the lowest frequencies, depend on the mesh. The four-phonon rates are sampled at random, so the lifetime and share of a mode that is scattered mostly that way can be far off.", "Tunnelling between branches is in the conductivity, and is left out of the shares of the heat and of the medians.", "The grains' walls are taken to scatter every phonon. The values by axis within one grain have the bulk crystal's tunnelling.", "An element's sites are numbered in the order in which the structure lists them.", "Wavevectors q are in the reciprocal axes of the conventional cell.", "The remaining notes are on the crystal's structure and ground state.", "The gap in r²SCAN is typically 20 to 30% too narrow, by our tests."], "caution": "Some of these results are doubtful; see the notes after them.", "values": {"conductivity_W_per_m_K": 4.1, "conductivity_by_axis_W_per_m_K": {"a": 4.8, "b": 4.8, "c": 2.7}, "isotopically_pure_conductivity_W_per_m_K": 4.1, "conductivity_in_100_nm_grains_W_per_m_K": 3.8, "conductivity_by_axis_within_one_100_nm_grain_W_per_m_K": {"a": 4.5, "b": 4.5, "c": 2.4}, "frequency_below_which_heat_is_carried_in_100_nm_grains_cm-1": {"50%": 215, "90%": 545}, "percent_of_heat_by_the_lowest_three_branches_in_100_nm_grains": 39, "lattice_thermal_diffusivity_mm2_per_s": 1.2, "isochoric_heat_capacity_MJ_per_m3_K": 3.33, "heat_carriers": {"median_free_path_nm": 1.9, "median_speed_km_per_s": 4.5, "median_lifetime_ps": 0.48, "percent_of_heat_capacity_that_carries_half_the_heat": 4.0}, "frequency_below_which_heat_is_carried_cm-1": {"50%": 185, "90%": 528}, "percent_of_heat_by_frequency_cm-1": {"0 to 100": 33, "100 to 200": 19, "200 to 300": 11, "300 to 400": 11, "400 to 500": 13, "500 to 600": 7, "600 to 700": 4, "over 700": 2}, "percent_of_heat_by_branch": {"1": 13, "2": 18, "3": 13, "4": 2, "5": 3, "6": 1, "7 to 33": 50}, "modes_that_carry_the_most_heat": [{"branch": 2, "at": "q = (1/11, 0, 1/3)", "equivalent_wavevectors": 8, "frequency_cm-1": 60, "speed_km_per_s": 5.8, "lifetime_ps": 5.6, "percent_of_heat": 3.7}, {"branch": 2, "at": "q = (1/11, 0, 0)", "equivalent_wavevectors": 4, "frequency_cm-1": 54, "speed_km_per_s": 6.2, "lifetime_ps": 7.6, "percent_of_heat": 3.6}, {"branch": 3, "at": "q = (1/11, 0, 1/3)", "equivalent_wavevectors": 8, "frequency_cm-1": 81, "speed_km_per_s": 7.5, "lifetime_ps": 2.8, "percent_of_heat": 3.0}, {"branch": 3, "at": "q = (1/11, 0, 0)", "equivalent_wavevectors": 4, "frequency_cm-1": 65, "speed_km_per_s": 7.4, "lifetime_ps": 3.6, "percent_of_heat": 2.4}, {"branch": 3, "at": "q = (0, 0, 1/3)", "equivalent_wavevectors": 2, "frequency_cm-1": 52, "speed_km_per_s": 8.7, "lifetime_ps": 8.0, "percent_of_heat": 2.3}, {"branch": 1, "at": "q = (1/11, 0, 0)", "equivalent_wavevectors": 4, "frequency_cm-1": 39, "speed_km_per_s": 4.7, "lifetime_ps": 7.8, "percent_of_heat": 2.2}, {"branch": 1, "at": "q = (1/11, 0, 1/3)", "equivalent_wavevectors": 8, "frequency_cm-1": 49, "speed_km_per_s": 4.5, "lifetime_ps": 3.9, "percent_of_heat": 1.6}, {"branch": 3, "at": "q = (1/11, 1/11, 1/3)", "equivalent_wavevectors": 8, "frequency_cm-1": 116, "speed_km_per_s": 7.1, "lifetime_ps": 1.6, "percent_of_heat": 1.4}], "heat_capacity_weighted_anharmonic_linewidth_percent_of_frequency": 6.3, "that_linewidth_without_four_phonon_scattering_percent": 4.1, "cubic_forces_at_classical_thermal_displacements_percent_of_harmonic": 18, "four_phonon_percent_of_heat_carrying_phonons_scattering": 20, "tunnelling_percent_of_conductivity": 26}, "structure": {"cell": {"a": 3.655, "c": 18.892}, "sites": [["Ca", "2a", 0, 0, 0], ["Ca", "4e", 0, 0, 0.1829], ["Al", "4e", 0, 0, 0.3975], ["O", "4e", 0, 0, 0.3031], ["O", "8g", 0, 0.5, 0.0832]], "relaxed_in": "r²SCAN", "starting_structure": "a calculated one from the Open Quantum Materials Database"}, "ground_state": {"method": "r²SCAN", "program": "dft", "energy_above_hull_meV_per_atom": 42, "magnetic_order": "none"}, "notes_on_the_results": {"notes": ["The conductivity would be 24% higher without four-phonon scattering, and unchanged in the relaxation-time approximation.", "Our own correction for the longest sound waves, which phono3py's mesh samples poorly, gives 7% of the conductivity.", "Tunnelling isn't calculated again for the mean values without four-phonon scattering, with one isotope of each element and in grains, but is held at 1.1 W/(m K).", "By the fitted force constants, the lowest optical mode at Γ is 130 cm⁻¹, moving the atoms mostly perpendicular to c, with 62% of its kinetic energy on Ca (62% on Ca2), 19% on O (17% on O2) and 19% on Al; and the lowest mode of the waves that double the cell, at the zone-boundary point q = (0, 0, 1), is 79 cm⁻¹, moving the atoms mostly perpendicular to c, with 53% of its kinetic energy on Ca (53% on Ca2), 29% on O (16% on O2 and 13% on O1) and 18% on Al.", "At 600 K its phonons are strongly damped. Heat then also shifts their frequencies, which is left out, and can change the value by a third or more.", "A separate calculation of its harmonic spectrum, by frozen waves, found no imaginary mode at its own wavevectors."]}, "run_times": {"this_property": ["Drawing of randomly displaced supercells: 1 s on 4 vCPUs (Intel Xeon).", "r²SCAN single point, 35 runs: from 5 s (33 atoms, 24 k-points) to 12 s (55 atoms, 8 k-points) on 16 vCPUs, summing to 3.8 min.", "r²SCAN single point, 49 runs: from 8 s (44 atoms, 8 k-points) to 43 s (55 atoms, 10 k-points) on 4 vCPUs, summing to 17 min.", "r²SCAN DFPT permittivity and Born charges with their ground state (11 atoms, 100 k-points, further k-points of its own for the field's response): 18 s on 4 vCPUs (Intel Xeon 6975P-C).", "phono3py and FourPhonon, phonon Boltzmann transport with three-phonon scattering and randomly sampled four-phonon processes, after a fit of force constants to given forces (11 atoms, 726 three-phonon q-points): 8.5 min on 16 vCPUs (AMD EPYC).", "Together these used 4.5 vCPU-hours."]}}